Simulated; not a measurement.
{"formula": "RbCl3", "space_group": "Pnma", "property": "spin–orbit splittings at the band edges", "method": {"name": "r²SCAN with spin–orbit coupling", "program": "dft", "known_error": "In our tests on 11 semiconductors with no atom heavier than tellurium, r²SCAN's split-off energies were typically 5% under the measured ones (in Carrier and Wei, arXiv:cond-mat/0403409), while its gaps are usually too narrow, and its spin splittings have had only one test against measurement (Sakano et al., arXiv:1205.3005)."}, "notes": ["The bands, and so the gap, were made self-consistent with spin–orbit coupling, with no atom moved.", "The crystal has an inversion, which with time reversal keeps every level twofold, so no band's spins are split.", "Coordinates of k are in the reciprocal axes of the conventional cell.", "The remaining notes are on the crystal's structure and ground state.", "DFT overbinds the Cl₃⁻ ion. In our test of the free ion, Cl⁻ and Cl₂ bind by 1.07 eV in CCSD(T), but by 1.50 in r²SCAN and 1.29 in HSE06. So a crystal that holds it can seem more stable than it is, by about that difference for each ion. In our tests on three salts of Br₃⁻ and I₃⁻, which are measured from the solid halogens, r²SCAN and HSE06 differed by under 0.1 eV, against 0.6 to 0.7 for those of F₃⁻.", "The gap of a halide in r²SCAN+rVV10 is typically 25 to 35% too narrow, by our tests."], "values": {"r²SCAN_gap_without_the_coupling_eV": 2.92, "r²SCAN_gap_with_the_coupling_eV": 2.91, "valence_top_at": "near k = (0, 0.37, 0)", "conduction_bottom_at": "zone-boundary point k = (0, 0, 0.5)", "valence_spin_splitting_meV": 0, "valence_spin_splitting_coefficient_α_eV_Å": 0, "conduction_spin_splitting_meV": 0, "conduction_spin_splitting_coefficient_α_eV_Å": 0}, "structure": {"cell": {"a": 9.14, "b": 5.891, "c": 8.618}, "sites": [["Rb", "4c", 0.181, 0.25, 0.044], ["Cl", "4c", 0.1219, 0.25, 0.5628], ["Cl", "4c", 0.3279, 0.25, 0.3804], ["Cl", "4c", 0.4423, 0.25, 0.7692]], "relaxed_in": "r²SCAN+rVV10", "starting_structure": "a guess, made by putting other elements into another crystal's structure, and relaxing or resizing it with learned potentials"}, "ground_state": {"method": "r²SCAN+rVV10", "program": "dft", "energy_above_hull_meV_per_atom": 0, "magnetic_order": "none"}, "notes_on_the_results": {"notes": ["Without the coupling, neither edge is a threefold level that lies clear of the other bands, so no split-off energy is given."]}, "run_times": {"this_property": ["r²SCAN single point, 2 runs (16 atoms): 20 s (24 k-points) and 27 s (90 k-points) on 4 vCPUs (Intel Xeon).", "r²SCAN single point with band energies (16 atoms, 24 k-points, bands at 58 k-points): 20 s on 16 vCPUs (Intel Xeon).", "r²SCAN single point with band energies (16 atoms, 24 k-points, bands at 16 k-points): 21 s on 4 vCPUs (Intel Xeon).", "r²SCAN+SOC single point with band energies (16 atoms, 24 k-points, with a search for the band edges over many further k-points): 24 s on 16 vCPUs (Intel Xeon).", "Together these used 16 vCPU-minutes."]}}